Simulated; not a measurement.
{"molecule": "AlH2(NMe3)", "what": "The cross section and rate for the ionisation of dihydrido(trimethylamine)aluminium by electrons, with its polarisability, in the gas", "formula": "C3H11AlN", "ligands": {"NMe3": "trimethylamine"}, "about": "Each species is calculated as one molecule in vacuum, in its lowest form found. Molecules are chosen to fill series, and some have never been made.", "series": ["The ions of MH2(NMe3), in the gas", "The ions of Al(NMe3)X2, in the gas", "The ions of AlH2L (L neutral), in the gas", "The ions of AlHₙ(NMe3), in the gas"], "method": {"structure": "The lowest form found of the neutral, a doublet, from starts that the learned potential OrbMol-v2 proposed. It was relaxed in ωB97X-D3(BJ), in PySCF.", "cross_section": "The binary-encounter-Bethe (BEB) model of Kim and Rudd (Phys. Rev. A 50, 3954), a formula with no fitted constant, on the binding and kinetic energies of Hartree–Fock orbitals from PySCF 2.15.1. Those are in def2-TZVP. The level with the largest share (97%) of the orbital that ωB97X-D3(BJ)'s ion lacks is moved to ωB97M-V's vertical ionisation energy, as is any that lies above that, and the others keep Hartree–Fock's energies, which are often too deep. The rates depend strongly on those levels, so they're rougher than the peak. It's the total over all the ions that a collision gives, but leaves out excitation followed by autoionisation. Orbitals of like energies are listed together. Atoms beyond Ne have that basis uncontracted, and SBKJC core potentials, after Huo and Kim (Chem. Phys. Lett. 319, 576). Ionisation from those cores is left out.", "on_G₀W₀'s_levels": "The same sum, on ωB97X-D3(BJ)'s orbitals in that basis, with their binding energies from PySCF's G₀W₀ (density-fitted, by analytic continuation), and with no level moved. Each estimates a band of the photoelectron spectrum, without spin–orbit coupling, though beyond about 20 eV a real band often breaks up into satellites. Levels that DFT puts deeper than 40 eV only keep DFT's energies, and are marked so. A level's make-up is Löwdin's, in the free atoms' orbitals. Each spin has levels of its own, which only roughly stand for the ion's multiplets.", "dipole_and_polarisability": "ωB97M-V without its VV10 term, in PySCF, with all electrons in x2c-TZVPPall and diffuse functions. The polarisability is the electronic part alone, from the dipole in small static fields."}, "checks_against_measurements": ["On 13 measured peak cross sections of main-group molecules (etchants, CO2 and halides of Si, Ga, Ge and Sn), BEB on Hartree–Fock's levels is off by a mean of 1.54 Å² (20.6%), and it misses the limits that were set beforehand (20% in values, 50% in their differences, and 85% of those with the right sign). Its mean signed error is -9.8%, and its largest is 3.71 Å². Its differences between related molecules are 38% off, and 10 of the 11 that are clearly not zero have the right sign. On those 13, BEB on G₀W₀'s levels is off by 22.7%, and misses the limits too. On 7 more (alcohols, oxides of nitrogen and C2H2), which are too few to judge, the two are off by 12.5% and 20.6%, or 16.1% and 19.5% with a rough value for SiMe4.", "The rates, and the cross sections away from the peak, aren't checked.", "On 240 measured photoelectron bands up to 20 eV, of 50 small closed-shell molecules with no metal (matched in order), G₀W₀ is off by a mean of 0.24 eV (1.6%) and at most 1.0 eV, which passes the limit of 3% that was set beforehand. On 58 measured first bands of closed shells, many with heavy atoms, G₀W₀ is off by a mean of 0.15 eV (1.3%) and at most 0.5 eV, which passes the limit of 3% that was set beforehand. Radicals' aren't checked.", "On 16 measured polarisabilities (of hydrides, halides, three metallocenes and OsO4), ωB97M-V is off by a mean of 0.31 Å³ (3.6%), which passes the limit of 6% that was set beforehand, as do its trends. It had no case like this one, so this counts as unchecked."], "vertical_ionisation_energy_eV": {"ωB97M-V": 5.98, "PBE0-D3(BJ)": 6.2, "r²SCAN-D4": 6.28, "B2GP-PLYP-D3(BJ)": 6.08, "CCSD(T)": 6.12}, "Hartree–Fock_orbitals_[binding_eV,kinetic_eV,electrons]": [[6.6, 10.0, 1, "moved to the ionisation energy"], [10.3, 12.9, 1], [10.6, 13.0, 1], [11.7, 27.2, 1], [11.9, 31.3, 1], [13.6, 22.9, 1], [14.1, 18.4, 1], [14.8, 35.3, 4], [15.1, 29.6, 2], [16.0, 27.9, 4], [18.3, 31.2, 4], [19.3, 26.3, 2], [23.3, 38.2, 2], [26.9, 36.9, 4], [34.9, 46.4, 2], [307.0, 435.9, 6], [425.3, 601.9, 2]], "BEB_cross_section_Å²": {"8 eV": 0.875, "10 eV": 1.57, "12 eV": 2.39, "15 eV": 3.78, "20 eV": 6.75, "30 eV": 11.0, "50 eV": 14.2, "70 eV": 14.6, "100 eV": 13.9, "200 eV": 10.7, "500 eV": 6.12, "1000 eV": 3.68}, "its_peak": {"eV": 66, "Å²": 14.6}, "BEB_rate_coefficient_for_Maxwellian_electrons_m³_per_s": {"kT = 2 eV": {"value": 2e-15, "with_the_methods'_highest_and_lowest_ionisation_energies": [1.6e-15, 2e-15]}, "kT = 3 eV": {"value": 8e-15, "with_the_methods'_highest_and_lowest_ionisation_energies": [7e-15, 8e-15]}, "kT = 5 eV": {"value": 3.2e-14, "with_the_methods'_highest_and_lowest_ionisation_energies": [2.9e-14, 3.2e-14]}, "kT = 10 eV": {"value": 1.2e-13, "with_the_methods'_highest_and_lowest_ionisation_energies": [1.2e-13, 1.2e-13]}}, "on_G₀W₀'s_levels": {"G₀W₀_levels_[binding_eV,kinetic_eV,electrons,make-up]": [[6.4, 10.5, 1, "68% Al 3p"], [9.9, 13.2, 1, "66% H 1s, 31% Al 3p"], [10.1, 13.3, 1, "67% H 1s, 30% Al 3p"], [10.9, 31.3, 1, "38% H 1s, 37% N 2p"], [11.1, 33.7, 1, "41% N 2p, 35% H 1s"], [12.8, 20.0, 1, "43% H 1s, 30% Al 3s"], [13.2, 17.4, 1, "43% H 1s, 36% Al 3s"], [14.0, 35.4, 4, "51% C 2p, 30% H 1s"], [14.3, 30.4, 2, "58% C 2p, 40% H 1s"], [15.1, 28.5, 4, "60% C 2p, 34% H 1s"], [17.0, 32.2, 4, "49% C 2p, 23% H 1s"], [17.7, 26.0, 2, "44% C 2p, 28% N 2p"], [21.0, 39.2, 2, "35% H 1s, 24% C 2s"], [24.0, 38.0, 4, "46% C 2s, 29% H 1s"], [30.0, 47.2, 2, "44% N 2s, 24% C 2s"], [280.9, 435.5, 6, "99% C 1s", "DFT's"], [394.1, 601.4, 2, "100% N 1s", "DFT's"]], "BEB_cross_section_Å²": {"8 eV": 0.587, "10 eV": 1.23, "12 eV": 2.2, "15 eV": 3.88, "20 eV": 7.34, "30 eV": 12.1, "50 eV": 15.5, "70 eV": 15.8, "100 eV": 15.0, "200 eV": 11.5, "500 eV": 6.56, "1000 eV": 3.94}, "its_peak": {"eV": 65, "Å²": 15.9}, "BEB_rate_coefficient_for_Maxwellian_electrons_m³_per_s": {"kT = 2 eV": 1.6e-15, "kT = 3 eV": 7.2e-15, "kT = 5 eV": 3.2e-14, "kT = 10 eV": 1.3e-13}, "agreement": "Its first level, at 6.38 eV, is 7% above ωB97M-V's vertical ionisation energy. Its peak is 8% above that on Hartree–Fock's levels, and its rate at kT = 3 eV is 10% below theirs."}, "in_ωB97M-V": {"dipole_moment_D": 5.27, "mean_polarisability_Å³": 14.1}, "atoms_in_ωB97X-D3(BJ)_Å": "Al 0.000 0.000 0.000; H 0.581 -1.374 -0.613; H 0.599 0.470 1.422; C 2.483 1.079 -0.998; N 1.041 1.321 -1.206; C 0.684 1.075 -2.615; C 0.698 2.702 -0.821; H 2.725 1.238 0.061; H 3.085 1.763 -1.623; H 2.715 0.039 -1.260; H -0.394 1.238 -2.750; H 0.916 0.032 -2.868; H 1.245 1.752 -3.283; H 1.260 3.429 -1.434; H 0.941 2.851 0.240; H -0.380 2.861 -0.960", "run_times": ["ωB97X-D3(BJ) relaxations of a neutral species, with its vibrations, and its single points in four functionals and with spin–orbit coupling, and its ions at that structure, its Hartree–Fock orbitals and its dipole in small fields, in PySCF (16 atoms): 819 s on 4 vCPUs (AMD EPYC).", "ωB97X-D3(BJ) single points of a neutral and its cation, with the neutral's Hartree–Fock orbitals and G0W0 levels, in PySCF (16 atoms): 112 s on 4 vCPUs (Intel Xeon)."]}